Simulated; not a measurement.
{"formula": "Y2Rh3PdIn2", "space_group": "P3m1", "property": "optical response and colour of a metal", "method": {"name": "r²SCAN", "program": "dft", "known_error": "In our tests on 21 metals, its reflectance near 633 nm missed the measured one by 4 percentage points in the median, but by 19 to 28 in copper, TiN and AuAl₂, and in an earlier test by 38 in VN."}, "notes": ["The spectrum is that of independent particles, without local fields or spin–orbit coupling. The free electrons' damping isn't calculated, but taken as 0.1 eV. The transitions between bands are smeared by 0.1 eV, and their lifetimes, which would smooth peaks and dips, are left out.", "A reflectance is a flat surface's at normal incidence, and the colour is that of its mirror reflection in daylight. They and ε are means over polarisations. The film is free-standing and has that mean ε, and the sunlight is AM1.5G. The sphere is far smaller than the wavelength, and a value for a range is a mean over photon energy.", "The lowest plasmon is taken as the first energy at which ε₁ rises through zero with an ε₂ under 2, or under 5 if that zero is sharp. The strongest peak of energy loss can lie far higher. Over 8 eV ε₁ often grazes zero, so the plasmon can be many eV wide, and another zero could have counted. Its energy hasn't been tested against measurement."], "structure": {"cell": {"a": 4.516, "c": 8.849}, "sites": [["Y", "1a", 0, 0, 0], ["Y", "1b", "1/3", "2/3", 0.4895], ["Rh", "1a", 0, 0, 0.3327], ["Rh", "1a", 0, 0, 0.6592], ["Rh", "1b", "1/3", "2/3", 0.1598], ["Pd", "1b", "1/3", "2/3", 0.8307], ["In", "1c", "2/3", "1/3", 0.2433], ["In", "1c", "2/3", "1/3", 0.7368]], "relaxed_in": "r²SCAN", "starting_structure": "a calculated one from the Open Quantum Materials Database"}, "values": {"unscreened_plasma_energy_of_free_electrons_eV": 3.81, "least_unscreened_plasma_energy_over_polarisations_eV": 3.06, "polarisation_of_plasmon_and_onset": "across c", "lowest_plasmon_eV": 12.02, "interband_onset_eV": null, "reflectance_percent": {"450 nm": 52, "550 nm": 57, "633 nm": 57, "650 nm": 58}, "permittivity_at_633_nm": {"ε1": -4.8, "ε2": 18}, "interband_ε2": {"0.5 eV": 89, "0.75 eV": 47, "1 eV": 35, "1.25 eV": 30, "1.5 eV": 24, "2 eV": 18, "3 eV": 11, "5 eV": 7.0}, "plasmonic_quality_−ε1/ε2_at_633_nm": 0.27, "colour_CIELAB": {"L*": 80, "a*": -1, "b*": 4, "C*": 4}, "sunlight_absorbed_by_an_opaque_piece_percent": 39, "daylight_through_a_10_nm_film_percent": 27, "width_of_hyperbolic_range_eV": 0.0, "absorption_of_a_small_sphere_in_water_um2_per_um3": {"400 to 700 nm": 19, "700 to 1350 nm": 5.5}, "mean_interband_ε2_from_800_to_2500_nm": 41}, "ground_state": {"method": "r²SCAN", "program": "dft", "energy_above_hull_meV_per_atom": 89, "magnetic_order": "none"}, "notes_on_the_results": {"notes": ["The free electrons' plasma energy is 3.81 eV (4.1 across c and 3.1 along c). The plasmon is given for light polarised across c, where the crystal conducts best. That polarisation's ε₁ first rises through zero at 4.23 eV, but with an ε₂ of 7.0 that is too damped to count as a plasmon. The lowest zero that is sharp, or has little loss, is the plasmon at 12.02 eV.", "Up to 8 eV, the mean ε₂ of the transitions between bands has a local peak of 9.8 at 4.4 eV. For light polarised across c, the ε₂ of the transitions between bands is already over 1 at 0.3 eV, the lowest energy that is looked at, so no onset is given. A clear window, in which it stays under 1 just above the plasmon, is looked for only where the plasmon lies under 5 eV.", "At 633 nm, by axis, ε is −8.1 + 19i across c and 1.7 + 15i along c. Depending on the polarisation, it reflects 63% across c and 47% along c, a contrast of 15 points by the unrounded values.", "The absorption of a small sphere of it in water has no strong, clear peak between 0.5 and 5 eV, but rises to 70 μm² per μm³ by 5 eV. The sphere's plasmon needs ε₁ near −3.5 and a small ε₂.", "From 1.55 eV to 2.47 eV, ε₁ is negative for one polarisation and positive for another, and that is the widest of several such stretches. But to count as hyperbolic it has to be larger in size than ε₂ in both, and no such range is 0.05 eV wide. Within that stretch it comes nearest at 2.20 eV, where ε is −7.8 + 16i across c and 2.5 + 15i along c."]}, "run_times": {"this_property": ["r²SCAN single point with independent-particle optics (8 atoms, 450 k-points, 136 bands, k·p interpolation between the k-points): 74 s on 4 vCPUs (AMD EPYC)."]}}